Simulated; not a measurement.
{"formula": "Na2Ti4O9", "space_group": "C2/m", "property": "electric field gradients and quadrupole couplings", "method": {"name": "r²SCAN", "program": "dft", "known_error": "In our tests on 74 crystals, 83 quadrupole couplings of various elements lay typically 10% from the measured ones, and within 25% four times in five, though small ones can be far off."}, "notes": ["The gradients are for atoms at rest. Vzz is the tensor's principal value of largest size. A coupling is the size of eQVzz/h, for the isotope's tabulated quadrupole moment Q (Stone, IAEA, INDC(NDS)-0833, 2021). A site's number counts its element's sites in the structure's order.", "The remaining notes are on the crystal's structure and ground state.", "In a wide-gap oxide of Ti, V, Nb, Ta, Mo or W, the gap in r²SCAN is typically 0 to 15% below the measured edge of absorption, by our tests."], "caution": "Some of these results are doubtful; see the notes after them.", "structure": {"cell": {"a": 17.257, "b": 3.709, "c": 12.065, "beta": 107.21}, "sites": [["Na", "4i", 0.0201, 0, 0.3551], ["Na", "4i", 0.0794, 0, 0.1096], ["Ti", "4i", 0.2546, 0, 0.8347], ["Ti", "4i", 0.3012, 0, 0.6048], ["Ti", "4i", 0.3472, 0, 0.3776], ["Ti", "4i", 0.3896, 0, 0.1371], ["O", "4i", 0.1428, 0, 0.8541], ["O", "4i", 0.186, 0, 0.6381], ["O", "4i", 0.2293, 0, 0.4221], ["O", "4i", 0.2705, 0, 0.2033], ["O", "4i", 0.3244, 0, 0.9729], ["O", "4i", 0.3427, 0, 0.7588], ["O", "4i", 0.3886, 0, 0.5429], ["O", "4i", 0.4307, 0, 0.3218], ["O", "4i", 0.4843, 0, 0.1215]], "relaxed_in": "r²SCAN", "starting_structure": "a calculated one from the Materials Cloud three-dimensional crystals database, as copied in the data set Massive Atomic Diversity"}, "values": {"sites": {"Na1": {"Vzz_1e21_V_per_m2": 2.11, "asymmetry": 0.54, "Vzz_axis": "at 80° to its shortest bond (to O)", "isotope": "23Na", "quadrupole_coupling_size_MHz": 5.3, "highest_NQR_line_MHz": 2.78}, "Na2": {"Vzz_1e21_V_per_m2": -1.13, "asymmetry": 0.88, "Vzz_axis": "along b", "isotope": "23Na", "quadrupole_coupling_size_MHz": 2.85, "highest_NQR_line_MHz": 1.6}, "Ti1": {"Vzz_1e21_V_per_m2": 3.49, "asymmetry": 0.19, "isotope": "49Ti", "quadrupole_coupling_size_MHz": 20.8, "highest_NQR_line_MHz": 4.45}, "Ti2": {"Vzz_1e21_V_per_m2": 3.84, "asymmetry": 0.79, "isotope": "49Ti", "quadrupole_coupling_size_MHz": 22.9, "highest_NQR_line_MHz": 4.59}, "Ti3": {"Vzz_1e21_V_per_m2": 4.05, "asymmetry": 0.59, "isotope": "49Ti", "quadrupole_coupling_size_MHz": 24.2, "highest_NQR_line_MHz": 4.99}, "Ti4": {"Vzz_1e21_V_per_m2": 3.71, "asymmetry": 0.15, "isotope": "49Ti", "quadrupole_coupling_size_MHz": 22.1, "highest_NQR_line_MHz": 4.74}, "O1": {"Vzz_1e21_V_per_m2": -2.33, "asymmetry": 0.39, "isotope": "17O", "quadrupole_coupling_size_MHz": 1.45, "highest_NQR_line_MHz": 0.421}, "O2": {"Vzz_1e21_V_per_m2": 1.89, "asymmetry": 0.23, "isotope": "17O", "quadrupole_coupling_size_MHz": 1.17, "highest_NQR_line_MHz": 0.348}, "O3": {"Vzz_1e21_V_per_m2": 1.96, "asymmetry": 0.25, "isotope": "17O", "quadrupole_coupling_size_MHz": 1.21, "highest_NQR_line_MHz": 0.36}, "O4": {"Vzz_1e21_V_per_m2": -1.57, "asymmetry": 0.85, "isotope": "17O", "quadrupole_coupling_size_MHz": 0.972, "highest_NQR_line_MHz": 0.263}, "O5": {"Vzz_1e21_V_per_m2": 1.16, "asymmetry": 0.71, "isotope": "17O", "quadrupole_coupling_size_MHz": 0.718, "highest_NQR_line_MHz": 0.199}, "O6": {"Vzz_1e21_V_per_m2": -2.02, "asymmetry": 0.45, "isotope": "17O", "quadrupole_coupling_size_MHz": 1.25, "highest_NQR_line_MHz": 0.361}, "O7": {"Vzz_1e21_V_per_m2": -0.67, "asymmetry": 0.05, "isotope": "17O", "quadrupole_coupling_size_MHz": 0.416, "highest_NQR_line_MHz": 0.125}, "O8": {"Vzz_1e21_V_per_m2": -1.8, "asymmetry": 0.92, "isotope": "17O", "quadrupole_coupling_size_MHz": 1.12, "highest_NQR_line_MHz": 0.299}, "O9": {"Vzz_1e21_V_per_m2": -2.61, "asymmetry": 0.22, "isotope": "17O", "quadrupole_coupling_size_MHz": 1.62, "highest_NQR_line_MHz": 0.481}}}, "ground_state": {"method": "r²SCAN", "program": "dft", "energy_above_hull_meV_per_atom": 28, "magnetic_order": "none"}, "notes_on_the_results": {"notes": ["Where the asymmetry is near 1, Vzz's sign and axis say little."]}, "run_times": {"this_property": ["r²SCAN single point with electric field gradients (30 atoms, 120 k-points): 14 s on 16 vCPUs (AMD EPYC)."]}}